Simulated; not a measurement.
{"formula": "C4H16I4N2O2Sn", "space_group": "P2_1/c", "property": "phonon spectrum", "method": {"name": "harmonic phonons by finite displacements in r²SCAN+rVV10", "program": "Our DFT code for the forces and phonopy 4.13 for the interpolation, with our own scripts for the force constants and sums", "known_error": "In our tests of r²SCAN, 11 of 136 crystals with a measured structure had an imaginary mode, and in 7 crystals whose lowest mode was at 20i to 73i cm⁻¹, VASP's lay within 9 cm⁻¹ of it."}, "notes": ["The LO–TO splitting is from Born charges and ε∞ found by perturbation theory in our DFT code with r²SCAN.", "The zone's boundary is listed only where a wave doubles the cell.", "A negative frequency is an imaginary one.", "Wavevectors q are in the reciprocal axes of the conventional cell.", "The values leave out spin–orbit coupling.", "The remaining notes are on the crystal's structure and ground state.", "The gap in r²SCAN+rVV10 is typically 20 to 30% too narrow, by our tests.", "With spin–orbit coupling a gap in r²SCAN+rVV10 is usually too narrow, so it needn't be nearer the real one than the gap without."], "caution": "Some of these results are doubtful; see the notes after them.", "values": {"has_imaginary_modes": true, "most_imaginary_frequency_cm-1": -10, "most_imaginary_at": "q = (1/3, 0, 0)", "highest_frequency_cm-1": 3626, "optical_frequencies_at_gamma_cm-1": [-4, 17, 25, 29, 30, 34, 36, 39, 42, 42, 44, 45, 45, 47, 51, 52, 52, 53, 58, 68, 77, 79, 83, 84, 86, 86, 91, 91, 96, 99, 99, 99, 101, 103, 107, 109, 112, 112, 116, 118, 119, 120, 124, 136, 136, 138, 142, 168, 171, 174, 180, 184, 187, 192, 193, 241, 245, 261, 263, 333, 335, 338, 339, 482, 487, 493, 504, 515, 518, 525, 528, 830, 830, 832, 832, 870, 871, 872, 872, 952, 952, 953, 953, 992, 996, 998, 1002, 1057, 1057, 1060, 1062, 1113, 1116, 1116, 1118, 1152, 1152, 1158, 1159, 1256, 1256, 1261, 1269, 1288, 1289, 1292, 1296, 1335, 1336, 1338, 1342, 1383, 1384, 1389, 1389, 1439, 1439, 1440, 1442, 1468, 1468, 1468, 1469, 1474, 1477, 1482, 1484, 1491, 1491, 1491, 1499, 1585, 1585, 1589, 1594, 1636, 1639, 1639, 1641, 3013, 3013, 3013, 3013, 3058, 3058, 3059, 3059, 3072, 3072, 3073, 3073, 3130, 3130, 3130, 3130, 3253, 3254, 3259, 3260, 3298, 3300, 3301, 3302, 3324, 3325, 3326, 3326, 3621, 3621, 3623, 3626], "frequencies_at_zone_boundary_cm-1": {"q = (1/2, 0, 0)": [-5, 16, 19, 23, 24, 29, 29, 34, 34, 37, 39, 40, 42, 44, 45, 48, 49, 50, 50, 53, 55, 58, 73, 76, 81, 83, 91, 91, 91, 92, 96, 96, 98, 100, 102, 102, 107, 110, 111, 112, 112, 116, 117, 119, 123, 133, 133, 138, 139, 144, 168, 170, 174, 180, 185, 188, 192, 205, 241, 245, 261, 263, 333, 334, 339, 339, 483, 487, 503, 504, 515, 518, 525, 528, 830, 830, 832, 832, 870, 871, 872, 872, 952, 952, 954, 955, 992, 996, 1000, 1002, 1057, 1059, 1062, 1062, 1114, 1116, 1117, 1117, 1151, 1154, 1157, 1159, 1256, 1261, 1261, 1270, 1288, 1289, 1293, 1296, 1335, 1336, 1339, 1346, 1383, 1384, 1389, 1389, 1439, 1439, 1440, 1442, 1468, 1468, 1468, 1468, 1473, 1476, 1482, 1484, 1491, 1493, 1494, 1495, 1584, 1587, 1588, 1593, 1638, 1639, 1639, 1642, 3013, 3013, 3013, 3013, 3058, 3058, 3059, 3059, 3072, 3072, 3073, 3073, 3130, 3130, 3130, 3130, 3254, 3254, 3259, 3259, 3300, 3302, 3302, 3305, 3325, 3325, 3325, 3327, 3621, 3621, 3623, 3624], "q = (0, 1/2, 1/2)": [15, 15, 30, 30, 36, 36, 39, 39, 40, 40, 44, 44, 48, 48, 53, 53, 53, 53, 62, 62, 62, 62, 74, 74, 76, 76, 79, 79, 90, 90, 91, 91, 97, 97, 99, 99, 102, 102, 103, 103, 112, 112, 116, 116, 124, 124, 140, 140, 141, 141, 172, 172, 176, 176, 186, 186, 192, 192, 247, 247, 261, 261, 333, 333, 338, 338, 487, 487, 501, 501, 521, 521, 523, 523, 831, 831, 832, 832, 870, 870, 871, 871, 952, 952, 953, 953, 995, 995, 1003, 1003, 1056, 1056, 1062, 1062, 1116, 1116, 1116, 1116, 1153, 1153, 1161, 1161, 1256, 1256, 1263, 1263, 1289, 1289, 1291, 1291, 1337, 1337, 1338, 1338, 1383, 1383, 1389, 1389, 1439, 1439, 1441, 1441, 1468, 1468, 1468, 1468, 1475, 1475, 1481, 1481, 1492, 1492, 1493, 1493, 1587, 1587, 1588, 1588, 1637, 1637, 1641, 1641, 3013, 3013, 3013, 3013, 3059, 3059, 3059, 3059, 3072, 3072, 3072, 3072, 3130, 3130, 3130, 3130, 3254, 3254, 3260, 3260, 3298, 3298, 3303, 3303, 3325, 3325, 3329, 3329, 3623, 3623, 3624, 3624], "q = (1/2, 1/2, 1/2)": [15, 15, 34, 34, 36, 36, 38, 38, 38, 38, 44, 44, 51, 51, 52, 52, 57, 57, 62, 62, 66, 66, 70, 70, 78, 78, 81, 81, 90, 90, 95, 95, 99, 99, 100, 100, 102, 102, 103, 103, 112, 112, 115, 115, 121, 121, 139, 139, 141, 141, 171, 171, 176, 176, 186, 186, 194, 194, 246, 246, 261, 261, 332, 332, 337, 337, 486, 486, 502, 502, 521, 521, 523, 523, 831, 831, 832, 832, 870, 870, 871, 871, 952, 952, 953, 953, 995, 995, 1002, 1002, 1056, 1056, 1062, 1062, 1116, 1116, 1116, 1116, 1152, 1152, 1161, 1161, 1256, 1256, 1265, 1265, 1289, 1289, 1291, 1291, 1338, 1338, 1339, 1339, 1384, 1384, 1389, 1389, 1439, 1439, 1442, 1442, 1467, 1467, 1468, 1468, 1474, 1474, 1482, 1482, 1493, 1493, 1493, 1493, 1587, 1587, 1588, 1588, 1638, 1638, 1641, 1641, 3013, 3013, 3013, 3013, 3059, 3059, 3059, 3059, 3072, 3072, 3073, 3073, 3130, 3130, 3130, 3130, 3254, 3254, 3260, 3260, 3299, 3299, 3303, 3303, 3326, 3326, 3327, 3327, 3623, 3623, 3623, 3623], "q = (0, 0, 1/2)": [20, 20, 26, 26, 33, 33, 43, 43, 44, 44, 47, 47, 50, 50, 51, 51, 54, 54, 66, 66, 68, 68, 71, 71, 79, 79, 82, 82, 86, 86, 92, 92, 96, 96, 100, 100, 106, 106, 112, 112, 117, 117, 119, 119, 122, 122, 138, 138, 141, 141, 171, 171, 175, 175, 186, 186, 192, 192, 243, 243, 262, 262, 334, 334, 339, 339, 486, 486, 500, 500, 518, 518, 526, 526, 831, 831, 832, 832, 870, 870, 872, 872, 952, 952, 954, 954, 994, 994, 1000, 1000, 1057, 1057, 1061, 1061, 1115, 1115, 1118, 1118, 1152, 1152, 1158, 1158, 1258, 1258, 1263, 1263, 1289, 1289, 1295, 1295, 1336, 1336, 1339, 1339, 1383, 1383, 1389, 1389, 1439, 1439, 1441, 1441, 1468, 1468, 1468, 1468, 1476, 1476, 1482, 1482, 1491, 1491, 1497, 1497, 1586, 1586, 1589, 1589, 1638, 1638, 1640, 1640, 3013, 3013, 3013, 3013, 3058, 3058, 3059, 3059, 3072, 3072, 3073, 3073, 3130, 3130, 3130, 3130, 3254, 3254, 3260, 3260, 3299, 3299, 3302, 3302, 3324, 3324, 3326, 3326, 3621, 3621, 3624, 3624], "q = (0, 1/2, 0)": [21, 21, 26, 26, 34, 34, 37, 37, 47, 47, 48, 48, 53, 53, 59, 59, 62, 62, 66, 66, 68, 68, 74, 74, 81, 81, 82, 82, 87, 87, 89, 89, 93, 93, 99, 99, 105, 105, 108, 108, 112, 112, 116, 116, 126, 126, 138, 138, 143, 143, 171, 171, 178, 178, 186, 186, 193, 193, 247, 247, 261, 261, 332, 332, 340, 340, 485, 485, 498, 498, 520, 520, 525, 525, 831, 831, 832, 832, 870, 870, 871, 871, 952, 952, 953, 953, 995, 995, 1003, 1003, 1056, 1056, 1062, 1062, 1115, 1115, 1116, 1116, 1153, 1153, 1160, 1160, 1255, 1255, 1265, 1265, 1288, 1288, 1291, 1291, 1337, 1337, 1340, 1340, 1383, 1383, 1389, 1389, 1439, 1439, 1442, 1442, 1468, 1468, 1469, 1469, 1475, 1475, 1482, 1482, 1491, 1491, 1494, 1494, 1585, 1585, 1591, 1591, 1637, 1637, 1642, 1642, 3013, 3013, 3013, 3013, 3059, 3059, 3059, 3059, 3072, 3072, 3072, 3072, 3130, 3130, 3130, 3130, 3254, 3254, 3260, 3260, 3298, 3298, 3303, 3303, 3325, 3325, 3330, 3330, 3623, 3623, 3626, 3626], "q = (1/2, 1/2, 0)": [26, 26, 33, 33, 36, 36, 40, 40, 43, 43, 51, 51, 52, 52, 59, 59, 62, 62, 67, 67, 70, 70, 75, 75, 80, 80, 82, 82, 86, 86, 89, 89, 96, 96, 102, 102, 107, 107, 111, 111, 112, 112, 117, 117, 122, 122, 137, 137, 143, 143, 170, 170, 177, 177, 186, 186, 197, 197, 246, 246, 261, 261, 332, 332, 338, 338, 486, 486, 499, 499, 520, 520, 525, 525, 831, 831, 832, 832, 870, 870, 871, 871, 952, 952, 953, 953, 995, 995, 1002, 1002, 1056, 1056, 1063, 1063, 1115, 1115, 1116, 1116, 1153, 1153, 1161, 1161, 1255, 1255, 1267, 1267, 1288, 1288, 1291, 1291, 1337, 1337, 1341, 1341, 1384, 1384, 1389, 1389, 1439, 1439, 1442, 1442, 1468, 1468, 1469, 1469, 1474, 1474, 1482, 1482, 1492, 1492, 1494, 1494, 1585, 1585, 1590, 1590, 1637, 1637, 1642, 1642, 3013, 3013, 3013, 3013, 3059, 3059, 3059, 3059, 3072, 3072, 3073, 3073, 3130, 3130, 3130, 3130, 3254, 3254, 3259, 3259, 3298, 3298, 3303, 3303, 3325, 3325, 3327, 3327, 3622, 3622, 3624, 3624], "q = (1/2, 0, 1/2)": [28, 28, 31, 31, 35, 35, 36, 36, 40, 40, 50, 50, 51, 51, 54, 54, 59, 59, 67, 67, 68, 68, 71, 71, 79, 79, 83, 83, 87, 87, 94, 94, 98, 98, 100, 100, 106, 106, 113, 113, 117, 117, 119, 119, 124, 124, 135, 135, 142, 142, 171, 171, 175, 175, 187, 187, 195, 195, 242, 242, 262, 262, 334, 334, 339, 339, 486, 486, 500, 500, 518, 518, 526, 526, 831, 831, 832, 832, 870, 870, 872, 872, 953, 953, 953, 953, 994, 994, 1000, 1000, 1057, 1057, 1061, 1061, 1116, 1116, 1117, 1117, 1152, 1152, 1158, 1158, 1258, 1258, 1266, 1266, 1288, 1288, 1296, 1296, 1336, 1336, 1340, 1340, 1383, 1383, 1389, 1389, 1439, 1439, 1441, 1441, 1467, 1467, 1468, 1468, 1475, 1475, 1483, 1483, 1492, 1492, 1495, 1495, 1586, 1586, 1589, 1589, 1638, 1638, 1640, 1640, 3013, 3013, 3013, 3013, 3058, 3058, 3059, 3059, 3072, 3072, 3073, 3073, 3130, 3130, 3130, 3130, 3254, 3254, 3259, 3259, 3301, 3301, 3302, 3302, 3325, 3325, 3326, 3326, 3621, 3621, 3624, 3624]}, "dispersion_cm-1": {"(ζ, 0, 0)": {"ζ = 0": [-4, 0, 0, 0, 17, 25, 29, 30, 34, 36, 39, 42, 42, 45, 45, 45, 47, "…", 3327, 3621, 3621, 3623, 3626], "ζ = 1/4*": [-5, 12, 12, 18, 23, 26, 30, 32, 34, 38, 39, 41, 41, 43, 45, "…", 3327, 3621, 3621, 3623, 3625], "ζ = 1/2": [-5, 16, 19, 23, 24, 29, 29, 34, 34, 37, 39, 40, 42, 45, 45, "…", 3327, 3621, 3621, 3623, 3624]}, "(0, ζ, 0)": {"ζ = 0": [0, 0, 0, 17, 25, 29, 30, 34, 35, 39, 41, 42, 44, 45, 45, 47, 51, "…", 3333, 3621, 3623, 3624, 3626], "ζ = 1/4*": [12, 15, 26, 29, 31, 34, 34, 37, 40, 46, 46, 47, 48, 49, 51, "…", 3332, 3622, 3623, 3625, 3626], "ζ = 1/2": [21, 21, 26, 26, 34, 34, 37, 37, 47, 47, 48, 48, 53, 53, 59, 59, 62, 62, 66, 66, 68, 68, 74, 74, 81, 81, 81, 81, 87, 87, "…", 3303, 3303, 3325, 3325, 3330, 3330, 3623, 3623, 3626, 3626]}, "(0, 0, ζ)": {"ζ = 0": [-4, 0, 0, 0, 25, 28, 30, 34, 36, 39, 42, 42, 43, 45, 45, 47, 51, "…", 3326, 3621, 3622, 3623, 3626], "ζ = 1/4*": [13, 14, 24, 27, 31, 32, 35, 39, 40, 43, 44, 45, 47, 50, 50, "…", 3326, 3621, 3621, 3624, 3625], "ζ = 1/2": [20, 20, 26, 26, 33, 33, 43, 43, 44, 44, 47, 47, 50, 50, 51, 51, 54, 54, 66, 66, 68, 68, 71, 71, 79, 79, 82, 82, 86, 86, "…", 3302, 3302, 3325, 3325, 3326, 3326, 3621, 3621, 3624, 3624]}}, "density_of_states": {"bin_width_cm-1": 200, "percent_of_modes": [33, 5, 5, 0, 8, 8, 9, 11, 2, 0, 0, 0, 0, 0, 0, 9, 7, 0, 2], "percent_imaginary": "<0.1"}, "mean_frequency_cm-1": null, "zero_point_energy_meV_per_atom": null, "vibrational_entropy_J_per_K_mol_atoms": null, "isochoric_heat_capacity_J_per_K_mol_atoms": null}, "structure": {"cell": {"a": 9.998, "b": 8.929, "c": 8.852, "beta": 100.85}, "sites": [["N", "4e", 0.2789, 0.0722, 0.4712], ["H", "4e", 0.206, 0.0017, 0.4119], ["H", "4e", 0.2393, 0.0504, 0.6956], ["H", "4e", 0.2412, 0.1797, 0.4655], ["H", "4e", 0.2618, 0.704, 0.0968], ["H", "4e", 0.362, 0.0746, 0.4177], ["H", "4e", 0.3862, 0.6706, 0.2642], ["H", "4e", 0.4106, 0.0927, 0.6833], ["H", "4e", 0.4611, 0.7243, 0.5417], ["Sn", "2a", 0, 0, 0], ["C", "4e", 0.3219, 0.0253, 0.635], ["C", "4e", 0.3532, 0.6393, 0.1433], ["O", "4e", 0.4569, 0.6681, 0.0561], ["I", "4e", 0.0249, 0.715, 0.7907], ["I", "4e", 0.3169, 0.0436, 0.0695]], "relaxed_in": "r²SCAN+rVV10", "starting_structure": "a measured one from the Crystallography Open Database"}, "ground_state": {"method": "r²SCAN+rVV10", "program": "our DFT code", "energy_above_hull_meV_per_atom": 85, "magnetic_order": "none"}, "notes_on_the_results": {"notes": ["Those differ slightly, which adds to the error of any difference between the runs, and can by itself fail a check.", "The force constants are from frozen waves at 8 distinct wavevectors, on a superlattice that is at least 17 Å across. One more wave was calculated, where the interpolation was imaginary.", "There are imaginary modes at 3 of the 9 wavevectors that were calculated. The lowest calculated mode is 10i cm⁻¹ at q = (1/3, 0, 0). It has 68% of its kinetic energy on I and 31% on Sn. So the crystal would probably distort at 0 K, unless zero-point motion prevents it. Heat can make such a structure stable, which harmonic phonons can't show.", "The optical frequencies at Γ are without the shift of the longitudinal modes, which takes none above the highest.", "The sums over the modes don't count as values, since they need every mode to be real. With every imaginary mode taken as a real one of the same size, the sums over the zone give a mean frequency of 1152 cm⁻¹, a zero-point energy of 214.2 meV per atom, and at 298 K an entropy of 17.8 and a heat capacity of 10.9 J/(K·mol of atoms). The lowest gap in the spectrum runs from 145 to 168 cm⁻¹.", "The dispersion's lines are in the reciprocal axes of the conventional cell, and run from Γ up to the wave that doubles the primitive cell. A point with * is interpolated, which is least sure for the lowest branches, and can make a real mode imaginary. At ζ = 0 the longitudinal modes have their shift for that direction. Here the interpolation may well make the lowest modes too soft. Only the lowest and the highest modes are listed, and … stands for the rest.", "The remaining notes are on the crystal's structure and ground state.", "The ground state's band edges weren't searched for again with spin–orbit coupling, so its gap with that may be too wide."]}, "run_times": {"this_property": ["Our DFT code, r²SCAN+rVV10 single point, 492 runs: from 18 s (58 atoms, 48 k-points) to 3.1 min (174 atoms, 12 k-points) on 16 vCPUs, summing to 8.1 h.", "Our DFT code, r²SCAN DFPT permittivity and Born charges with their ground state (58 atoms, 36 k-points, 96-point k-mesh for the field's response in a reduced basis): 18 min on 16 vCPUs (Intel Xeon).", "Our DFT code, r²SCAN DFPT permittivity and Born charges with their ground state (58 atoms, 120 k-points, 294-point k-mesh for the density and further k-points of its own for the field's response): 20 min on 32 vCPUs (Intel Xeon).", "phonopy, phonon spectrum and thermal properties from given force constants (58 atoms): 27 s on 4 vCPUs (AMD EPYC).", "phonopy, phonon density of states from given force constants (58 atoms): 6 s on 4 vCPUs (AMD EPYC).", "phonopy, phonon dispersion from given force constants (58 atoms): 4 s on 4 vCPUs (AMD EPYC).", "Together these used 145 vCPU-hours."]}}